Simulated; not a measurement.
{"formula": "Y2Ni3PtGe4", "space_group": "P-4m2", "property": "plasma frequency and Fermi velocity", "method": {"name": "r²SCAN", "program": "The DFT code and BoltzTraP2 26.3.1", "known_error": "In our tests on 28 metals, its plasma frequencies missed the measured ones by 13% in the median and were mostly too high, most of all in the magnets Fe and FeSn, at 1.7 and 2.6 times the measured."}, "notes": ["BoltzTraP2 interpolated the bands from 315 irreducible k-points. The sums over the Fermi surface are at 300 K, without spin–orbit coupling. The plasma frequency is Drude's, unscreened. All electrons are taken to have one mean free path λ, which isn't calculated. Correlations that make electrons heavier are left out.", "These are the figures of the magnetic order that is given, and can change much with that order.", "The remaining notes are on the crystal's structure and ground state.", "r²SCAN can give a metal moments that are too large, or that the real one lacks, and can choose the wrong order."], "caution": "The crystal's structure or ground state is in some doubt; see the notes after the results.", "values": {"plasma_frequency_eV": 4.75, "rms_fermi_velocity_1e5_m_per_s": 5.84, "resistivity_times_mean_free_path_1e-16_ohm_m2": 13.5, "lowest_plasma_frequency_eV": 4.17, "highest_plasma_frequency_eV": 5.02, "resistivity_times_mean_free_path_along_best_axis_1e-16_ohm_m2": 11.8, "resistivity_times_mean_free_path_along_worst_axis_1e-16_ohm_m2": 19.1, "spin_polarisation_of_current_percent": 15}, "structure": {"cell": {"a": 4.068, "c": 9.845}, "sites": [["Y", "2g", 0, 0.5, 0.2558], ["Ni", "1a", 0, 0, 0], ["Ni", "2g", 0, 0.5, 0.6206], ["Pt", "1b", 0.5, 0.5, 0], ["Ge", "1c", 0.5, 0.5, 0.5], ["Ge", "1d", 0, 0, 0.5], ["Ge", "2g", 0, 0.5, 0.855]], "relaxed_in": "r²SCAN", "starting_structure": "a calculated one from the Alexandria database"}, "ground_state": {"method": "r²SCAN", "program": "dft", "energy_above_hull_meV_per_atom": 3, "magnetic_order": "ferromagnetic", "kind_of_order_is_decided_in_this_method": false}, "notes_on_the_results": {"notes": ["The plasma frequency is 5.02 eV in the ab plane and 4.17 along c, with a root mean square of 4.75.", "The resistivity times λ is 11.8 × 10⁻¹⁶ Ω m² in the ab plane and 19.1 along c, with a harmonic mean of 13.5.", "The mean plasma frequency is 3.60 eV for the majority spin and 3.11 eV for the minority spin, which add in squares. In these sums the two spins have 0.19 and 0.22 states per eV and atom, with root-mean-square velocities of 6.47 and 5.23 × 10⁵ m/s. With one relaxation time, the current's spin polarisation is 15%, in favour of the majority spin.", "The remaining notes are on the crystal's structure and ground state.", "The magnetic order is undecided, since the lowest states are too close to rank with confidence."]}, "run_times": {"this_property": ["r²SCAN single point with band energies, 5 runs (10 atoms, 576 k-points, spin-polarised): from 19 s (bands at 135 k-points) to 63 s (bands at 320 k-points) on 16 vCPUs (AMD EPYC), summing to 3.3 min.", "BoltzTraP2, band interpolation and Boltzmann transport, 3 runs (10 atoms, 12 bands): from 6 s (56 irreducible k-points) to 8 s (315 irreducible k-points) on 4 vCPUs (AMD EPYC), summing to 21 s.", "Together these used 55 vCPU-minutes."]}}